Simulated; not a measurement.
{"formula": "CuAsF5", "space_group": "C2/c", "property": "infrared spectrum", "method": {"name": "r²SCAN+rVV10, from the harmonic vibrations at Γ and the Born charges, with those charges from Berry phases, and with the electronic permittivity in HSE06", "program": "dft", "known_error": "In our tests of r²SCAN on 200 measured infrared and Raman lines of 41 crystals, half of the frequencies were within 1.6% and nine in ten within 7%, soft ones worst, but no intensity was compared with a measurement; none of those tests was on a magnet."}, "notes": ["In our tests HSE06's electronic permittivity was 5% below the measured one in MnO, and 7 to 25% below PBEsol+U's in four oxides.", "By symmetry, the optical modes are 8Ag + 10Bg, seen in Raman spectra alone; and 10Au + 11Bu, seen in infrared spectra alone.", "Only a few kinds of bond are examined in naming a mode's motion, so it may also stretch others.", "The lines are at their harmonic, transverse frequencies. Stability away from Γ wasn't calculated. Intensities are areas, averaged over directions and for a mole of the formula as it's written. A relative one has the largest as 100, and is null where symmetry forbids the line. Brackets give the direction of the field that is absorbed. Only the main shares of the kinetic energy are given.", "The remaining notes are on the crystal's structure and ground state.", "Without a U, the gap in r²SCAN+rVV10 of a compound with moments on an open d shell can be several times too narrow.", "r²SCAN+rVV10 can choose the wrong magnetic order, or give one to a crystal that really has none."], "values": {"infrared_active_lines": 21, "strongest_line_cm-1": 212, "its_intensity_km_per_mol": 544, "total_intensity_km_per_mol": 2019, "highest_polar_longitudinal_frequency_cm-1": 688, "lines": [{"frequency_cm-1": 63, "symmetry": "Bu (⊥ b)", "relative_intensity": 4, "raman_active": false, "kinetic_energy": "F 64%, Cu 25%"}, {"frequency_cm-1": 74, "symmetry": "Bg", "relative_intensity": null, "raman_active": true, "kinetic_energy": "F 68%, As 32%"}, {"frequency_cm-1": 95, "symmetry": "Bu (⊥ b)", "relative_intensity": 3, "raman_active": false, "kinetic_energy": "Cu 38%, F 32%, As 31%"}, {"frequency_cm-1": 96, "symmetry": "Bg", "relative_intensity": null, "raman_active": true, "kinetic_energy": "As 71%, F 29%"}, {"frequency_cm-1": 106, "symmetry": "Ag", "relative_intensity": null, "raman_active": true, "kinetic_energy": "As 60%, F 40%"}, {"frequency_cm-1": 116, "symmetry": "Au (∥ b)", "relative_intensity": 2, "raman_active": false, "kinetic_energy": "Cu 51%, F 35%"}, {"frequency_cm-1": 132, "symmetry": "Bu (⊥ b)", "relative_intensity": 1, "raman_active": false, "kinetic_energy": "Cu 72%, F 16%"}, {"frequency_cm-1": 135, "symmetry": "Au (∥ b)", "relative_intensity": 3, "raman_active": false, "kinetic_energy": "F 61%, Cu 35%"}, {"frequency_cm-1": 146, "symmetry": "Bu (⊥ b)", "relative_intensity": 9, "raman_active": false, "kinetic_energy": "F 69%, As 22%"}, {"frequency_cm-1": 147, "symmetry": "Bg", "relative_intensity": null, "raman_active": true, "kinetic_energy": "F 99%"}, {"frequency_cm-1": 159, "symmetry": "Bg", "relative_intensity": null, "raman_active": true, "kinetic_energy": "F 72%, As 28%"}, {"frequency_cm-1": 172, "symmetry": "Ag", "relative_intensity": null, "raman_active": true, "kinetic_energy": "F 94%"}, {"frequency_cm-1": 177, "symmetry": "Au (∥ b)", "relative_intensity": 8, "raman_active": false, "kinetic_energy": "F 51%, Cu 46%"}, {"frequency_cm-1": 184, "symmetry": "Bg", "relative_intensity": null, "raman_active": true, "kinetic_energy": "F 95%"}, {"frequency_cm-1": 188, "symmetry": "Ag", "relative_intensity": null, "raman_active": true, "kinetic_energy": "F 99%"}, {"frequency_cm-1": 208, "symmetry": "Bu (⊥ b)", "relative_intensity": 2, "raman_active": false, "kinetic_energy": "F 75%, Cu 22%"}, {"frequency_cm-1": 212, "symmetry": "Au (∥ b)", "relative_intensity": 0, "raman_active": false, "kinetic_energy": "F 77%"}, {"frequency_cm-1": 212, "symmetry": "Bu (⊥ b)", "relative_intensity": 100, "raman_active": false, "kinetic_energy": "F 75%"}, {"frequency_cm-1": 240, "symmetry": "Au (∥ b)", "relative_intensity": 2, "raman_active": false, "kinetic_energy": "F 79%, Cu 16%"}, {"frequency_cm-1": 249, "symmetry": "Ag", "relative_intensity": null, "raman_active": true, "kinetic_energy": "F 100%"}, {"frequency_cm-1": 272, "symmetry": "Bg", "relative_intensity": null, "raman_active": true, "kinetic_energy": "F 84%, As 16%", "motion": "stretches As–F and Cu–F"}, {"frequency_cm-1": 280, "symmetry": "Bg", "relative_intensity": null, "raman_active": true, "kinetic_energy": "F 97%"}, {"frequency_cm-1": 284, "symmetry": "Bu (⊥ b)", "relative_intensity": 4, "raman_active": false, "kinetic_energy": "F 91%"}, {"frequency_cm-1": 292, "symmetry": "Bu (⊥ b)", "relative_intensity": 49, "raman_active": false, "kinetic_energy": "F 70%, As 18%", "motion": "stretches As–F"}, {"frequency_cm-1": 302, "symmetry": "Ag", "relative_intensity": null, "raman_active": true, "kinetic_energy": "F 99%"}, {"frequency_cm-1": 322, "symmetry": "Au (∥ b)", "relative_intensity": 4, "raman_active": false, "kinetic_energy": "F 84%"}, {"frequency_cm-1": 344, "symmetry": "Ag", "relative_intensity": null, "raman_active": true, "kinetic_energy": "F 87%"}, {"frequency_cm-1": 346, "symmetry": "Au (∥ b)", "relative_intensity": 4, "raman_active": false, "kinetic_energy": "F 73%, Cu 25%"}, {"frequency_cm-1": 364, "symmetry": "Bg", "relative_intensity": null, "raman_active": true, "kinetic_energy": "F 79%, As 21%"}, {"frequency_cm-1": 391, "symmetry": "Au (∥ b)", "relative_intensity": 0, "raman_active": false, "kinetic_energy": "Cu 62%, F 38%"}, {"frequency_cm-1": 430, "symmetry": "Bu (⊥ b)", "relative_intensity": 44, "raman_active": false, "kinetic_energy": "F 69%, Cu 28%", "motion": "stretches Cu–F"}, {"frequency_cm-1": 431, "symmetry": "Ag", "relative_intensity": null, "raman_active": true, "kinetic_energy": "F 100%", "motion": "stretches As–F and Cu–F"}, {"frequency_cm-1": 464, "symmetry": "Au (∥ b)", "relative_intensity": 7, "raman_active": false, "kinetic_energy": "F 82%, Cu 17%", "motion": "stretches Cu–F"}, {"frequency_cm-1": 543, "symmetry": "Bg", "relative_intensity": null, "raman_active": true, "kinetic_energy": "F 97%", "motion": "stretches Cu–F"}, {"frequency_cm-1": 583, "symmetry": "Bu (⊥ b)", "relative_intensity": 22, "raman_active": false, "kinetic_energy": "F 79%, Cu 19%", "motion": "stretches Cu–F"}, {"frequency_cm-1": 585, "symmetry": "Bu (⊥ b)", "relative_intensity": 67, "raman_active": false, "kinetic_energy": "F 79%, As 19%", "motion": "stretches As–F"}, {"frequency_cm-1": 622, "symmetry": "Bg", "relative_intensity": null, "raman_active": true, "kinetic_energy": "F 81%, As 19%", "motion": "stretches As–F"}, {"frequency_cm-1": 648, "symmetry": "Au (∥ b)", "relative_intensity": 35, "raman_active": false, "kinetic_energy": "F 79%, As 20%", "motion": "stretches As–F"}, {"frequency_cm-1": 654, "symmetry": "Ag", "relative_intensity": null, "raman_active": true, "kinetic_energy": "F 81%, As 19%", "motion": "stretches As–F"}]}, "structure": {"cell": {"a": 6.682, "b": 7.729, "c": 7.193, "beta": 100.56}, "sites": [["Cu", "4a", 0, 0, 0], ["As", "4e", 0, 0.4385, 0.25], ["F", "4e", 0, 0.9343, 0.25], ["F", "8f", 0.1197, 0.2794, 0.1366], ["F", "8f", 0.2245, 0.4204, 0.4745]], "relaxed_in": "r²SCAN+rVV10", "starting_structure": "a calculated one from the Alexandria database"}, "ground_state": {"method": "r²SCAN+rVV10", "program": "dft", "energy_above_hull_meV_per_atom": 59, "magnetic_order": "antiferromagnetic"}, "notes_on_the_results": {"notes": ["The Born charges, as means over directions and each element's atoms, are 2.20 for Cu, 3.29 for As and −1.10 for F. A line's dipole needn't follow from the mean Born charges, since their principal values run from 1.59 to 2.63 for Cu, from 2.46 to 4.64 for As and from −2.47 to −0.52 for F."]}, "run_times": {"this_property": ["r²SCAN+rVV10 finite-difference Γ-point phonons with their ground state (14 atoms, 96 k-points, spin-polarised): 9.6 min on 16 vCPUs (Intel Xeon).", "r²SCAN+rVV10 single point with Berry-phase polarisation, 24 runs (14 atoms, 144 k-points, spin-polarised): 18 to 49 s each on 16 vCPUs (Intel Xeon), summing to 12 min.", "HSE06 single point (14 atoms, 32 k-points, spin-polarised): 62 s on 16 vCPUs (Intel Xeon).", "HSE06 DFPT permittivity and Born charges with their ground state (14 atoms, 32 k-points, further k-points of its own for the field's response, spin-polarised): 6.6 min on 32 vCPUs (Intel Xeon).", "Together these used 9.6 vCPU-hours."]}}